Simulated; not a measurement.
{"series": "Knocking In, kicked with any ligands of its own, off bare amorphous InGaZnO₄, along the normal, after a modification (added HF)", "what_changes": "the coverage, and with it the site", "about": "These values are gathered from the members' own records, and the series may have further members that aren't given here. A pair of members is compared in the methods that have both. The methods disagree on it if two put it in opposite orders, each by more than any stated margin, and it's otherwise too close to tell if one is within that margin. Signs are counted likewise. A percentage is null where the mean size is within the margin. Agreement between methods doesn't show that they're right.", "quantities": [{"quantity": "the least kick that takes it off, in eV", "methods_and_checks": ["Molecular dynamics in r²SCAN in VASP, on few k-points, with each threshold found to within 3%. Where surfaces are compared, each has one site, chosen for its few bonds to the host, and beside a foreign atom if any is. It needn't be the easiest site. A group's atoms all get the same velocity, and the threshold for a recoil of just one of them could be quite different. A sample was searched again in other functionals. Three thresholds in r²SCAN were checked against electron-beam damage. A threshold's largest part is the energy to free an atom, which was checked by 24 elements' cohesive energies, without zero-point or spin–orbit terms. In r²SCAN those are a mean of 0.36 eV (6%) off, and the differences between elements 0.51 eV (25%), of which 94% have the right sign. The three thresholds meet the marks that were set beforehand, and those differences miss theirs, of 20%. Neither check has a surface of this sort, so it's unchecked."], "members": [{"member": "none: In from atom 62, with 4 bonds to O", "note": "It probably has to squeeze past another atom.", "r²SCAN": 13.8}, {"member": "4 in the cell, or 3.4 per nm²: InF from atom 71, with 4 bonds to O", "note": "InF(OH) leaves. Its own record lists doubts.", "r²SCAN": 13.7}, {"member": "7 in the cell, or 6.0 per nm²: In from atom 71, with 6 bonds to F and O", "note": "InF₂(OH) leaves. Its own record lists doubts.", "r²SCAN": 9.11}, {"member": "9 in the cell, or 7.7 per nm²: InF from atom 71, with 5 bonds to F and O", "note": "InF₂(OH) leaves. Its own record lists doubts.", "r²SCAN": 8.14}]}, {"quantity": "the frozen removal energy, in eV", "methods_and_checks": ["In VASP, on few k-points. The energy to take the kicked atoms far away with every atom frozen, theirs and the slab's, as single points on the r²SCAN structure. The slab and the free atoms are each neutral, and each the lowest that a few starting spins led to. The other methods start from r²SCAN's electronic states, and only rVV10 has long-range dispersion. Nothing relaxes, so it's more than a desorption energy. It can't be measured."], "members": [{"member": "none: In from atom 62, with 4 bonds to O", "r²SCAN": 10.32, "r²SCAN+rVV10": 10.56, "PBEsol": 10.94, "RPBE": 9.07, "HSE06": 10.08}, {"member": "4 in the cell, or 3.4 per nm²: InF from atom 71, with 4 bonds to O", "note": "Its own record lists doubts.", "r²SCAN": 8.07, "r²SCAN+rVV10": 8.39, "PBEsol": 7.62, "RPBE": 5.97, "HSE06": 8.18}, {"member": "7 in the cell, or 6.0 per nm²: In from atom 71, with 6 bonds to F and O", "note": "Its own record lists doubts.", "r²SCAN": 13.77, "r²SCAN+rVV10": 14.04, "PBEsol": 13.17, "RPBE": 11.27, "HSE06": 14.31}, {"member": "9 in the cell, or 7.7 per nm²: InF from atom 71, with 5 bonds to F and O", "note": "Its own record lists doubts.", "r²SCAN": 9.38, "r²SCAN+rVV10": 9.68, "PBEsol": 8.83, "RPBE": 7.12, "HSE06": 9.66}], "agreement": {"margin": 0.1, "all methods": {"on_each_member's_sign": {"agree": 4, "disagree": 0}, "on_each_pair's_order": {"agree": 6, "disagree": 0}}, "r²SCAN+rVV10 against r²SCAN": {"on_each_member's_sign": {"agree": 4, "disagree": 0}, "on_each_pair's_order": {"agree": 6, "disagree": 0}, "mean_difference": 0.282, "mean_absolute_difference_as_percent_of_the_mean_size": 2.7, "mean_absolute_difference_in_changes_between_members_as_percent_of_their_mean_size": 1.5}, "PBEsol against r²SCAN": {"on_each_member's_sign": {"agree": 4, "disagree": 0}, "on_each_pair's_order": {"agree": 6, "disagree": 0}, "mean_difference": -0.245, "mean_absolute_difference_as_percent_of_the_mean_size": 5.3, "mean_absolute_difference_in_changes_between_members_as_percent_of_their_mean_size": 20.8}, "RPBE against r²SCAN": {"on_each_member's_sign": {"agree": 4, "disagree": 0}, "on_each_pair's_order": {"agree": 6, "disagree": 0}, "mean_difference": -2.03, "mean_absolute_difference_as_percent_of_the_mean_size": 19.5, "mean_absolute_difference_in_changes_between_members_as_percent_of_their_mean_size": 21.7}, "HSE06 against r²SCAN": {"on_each_member's_sign": {"agree": 4, "disagree": 0}, "on_each_pair's_order": {"agree": 6, "disagree": 0}, "mean_difference": 0.172, "mean_absolute_difference_as_percent_of_the_mean_size": 2.8, "mean_absolute_difference_in_changes_between_members_as_percent_of_their_mean_size": 13.9}}}]}